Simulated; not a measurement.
{"formula": "Sr2Ca3Au4", "space_group": "P2_1/c", "property": "electric field gradients and quadrupole couplings", "method": {"name": "r²SCAN", "program": "dft", "known_error": "These runs use's own PAW data, which differ from the ground state's."}, "notes": ["The gradients are for atoms at rest. Vzz is the tensor's principal value of largest size. A coupling is the size of eQVzz/h, for the isotope's tabulated quadrupole moment Q (Stone, IAEA, INDC(NDS)-0833, 2021). A site's number counts its element's sites in the structure's order.", "Spin–orbit coupling is left out, which can move the gradients at and beside Au. In our tests it moved some heavy elements' by next to nothing, and Bi's in Bi₂Se₃ by over half."], "caution": "Some of these results are doubtful; see the notes after them.", "values": {"sites": {"Sr": {"Vzz_1e21_V_per_m2": -1.63, "asymmetry": 0.82, "isotope": "87Sr", "quadrupole_coupling_size_MHz": 12.0, "highest_NQR_line_MHz": 1.89}, "Ca1": {"Vzz_1e21_V_per_m2": 0.61, "asymmetry": 0.41, "isotope": "43Ca", "quadrupole_coupling_size_MHz": 0.6, "highest_NQR_line_MHz": 0.126}, "Ca2": {"Vzz_1e21_V_per_m2": 0.92, "asymmetry": 0.6, "isotope": "43Ca", "quadrupole_coupling_size_MHz": 0.904, "highest_NQR_line_MHz": 0.186}, "Au1": {"Vzz_1e21_V_per_m2": -11.0, "asymmetry": 0.89, "Vzz_axis": "towards a neighbouring Au", "isotope": "197Au", "quadrupole_coupling_size_MHz": 146, "highest_NQR_line_MHz": 81.9}, "Au2": {"Vzz_1e21_V_per_m2": -11.1, "asymmetry": 0.63, "Vzz_axis": "towards a neighbouring Au", "isotope": "197Au", "quadrupole_coupling_size_MHz": 147, "highest_NQR_line_MHz": 78.0}}}, "structure": {"cell": {"a": 8.179, "b": 8.147, "c": 7.989, "beta": 109.4}, "sites": [["Sr", "4e", 0.3067, 0.1757, 0.4314], ["Ca", "2a", 0, 0, 0], ["Ca", "4e", 0.2526, 0.6698, 0.2525], ["Au", "4e", 0.0031, 0.127, 0.6274], ["Au", "4e", 0.4169, 0.5376, 0.6355]], "relaxed_in": "r²SCAN", "starting_structure": "a calculated one from the Alexandria database"}, "ground_state": {"method": "r²SCAN", "program": "dft", "energy_above_hull_meV_per_atom": 0, "magnetic_order": "none"}, "notes_on_the_results": {"notes": ["By Löwdin's projections in the DFT code, Au1's d orbitals hold 9.70 electrons, and dxy + dx²−y² − (dxz + dyz)/2 − dz² is 0.00, with z along the axis of Vzz; Au2's d orbitals hold 9.71 electrons, and dxy + dx²−y² − (dxz + dyz)/2 − dz² is 0.00, with z along the axis of Vzz. These counts move charge from anions to cations, so they compare only between sites with like neighbours, and to about 0.03 electron. A positive imbalance makes Vzz more positive, but uneven p orbitals, which aren't counted, often outweigh it.", "The gradient at Au1 and Au2 is less sure than the known error says. Those of linear gold(I) were 11 to 38% too small, and those of square-planar gold(III) up to 1.9 mm/s off, most of all where the measured one is near zero.", "At Sr, Ca1 and Ca2, a coarser mesh of k-points may change the gradient by up to a quarter, or by 0.04 × 10²¹ V/m² where it is small.", "Where the asymmetry is near 1, Vzz's sign and axis say little."]}, "run_times": {"this_property": ["r²SCAN single point with electric field gradients (18 atoms, 392 k-points): 1.9 min on 16 vCPUs (Intel Xeon).", "r²SCAN single point with electric field gradients on a coarser k-mesh as a check (18 atoms, 180 k-points): 3.5 min on 4 vCPUs (Intel Xeon).", "r²SCAN single point (18 atoms, 180 k-points): 40 s on 16 vCPUs (AMD EPYC).", "Together these used 55 vCPU-minutes."]}}